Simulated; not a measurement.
{"material": "amorphous As₂₁Sb₁₆Se₅₀Te₁₃", "family": "infrared chalcogenide glasses", "design": {"base": "Se", "second": "Te", "second_percent": 13, "third": "Sb", "third_percent": 16, "fourth": "As", "fourth_percent": 21}, "nominal_atomic_percent": {"As": 21.0, "Sb": 16.0, "Se": 50.0, "Te": 13.0}, "method": "One cell of this glass. A learned potential (a NEP) made a melt of about 100 atoms at 1400 K. The DFT code then cooled it on r²SCAN+rVV10's own forces, from 1200 to 300 K at 14 K/ps under 0.3 GPa, at Γ, with large-core PAW datasets, a cutoff of 300 eV, a smearing of 0.15 eV, steps of 10 fs and a loose convergence of the electrons. It then relaxed the atoms and the volume at 0 K, with its usual datasets. One cell's values scatter about the glass's. The load was chosen to bring six trial glasses near their measured densities when a learned potential cooled them. So fast a quench leaves more disorder than a real glass has, and the composition may really crystallise or unmix. The DFT code calculated the cells in r²SCAN+rVV10 at Γ, without spin. A cell counts as relaxed if no force is over 0.15 eV/Å. A learned potential proposes how the ions follow a strain or a field, and directions in which it slides are pinned. That can leave one cell's modulus a fifth too high. The moduli are Voigt's averages, an upper bound. Neighbours are counted within 0.4 Å of the sum of their covalent radii but not across four-membered rings, and their means are over the atoms. The mean bond length averages each kind of bond's median. The formation energy is from the elements' crystals, in the same build and at the same cutoff but on their own k-meshes, with no correction. The electrons' responses are plain r²SCAN's. ε∞ and the Born charges are by perturbation theory, on a shifted 2×2×2 mesh. The spectrum is the DFT code's, of independent electrons on a 2×2×2 mesh, with the empty bands raised by HSE06's shift. Tauc's line is fitted where α is 100,000 to 400,000 per cm. The index is at 1550 nm, from that spectrum alone. The index leaves out the defects' absorption, below the Tauc gap or under 0.25 eV in r²SCAN. From that cut up to the foot of the range of Tauc's fit, or to 0.2 eV above the cut if that is higher, ε₂ is capped by a curve of Tauc's form, (1 − cut/E)², which is scaled to meet the spectrum there, so that ε₂ falls to zero with no step. That shape is a choice. The cut, and the share of ε₂ that the cap keeps, are the whole glass's. A nearly gapless cell's index can be a fifth from the others'. In plain r²SCAN this cell's gap is 1.24 eV at Γ, but 1.14 eV on the spectrum's mesh, so a gap at Γ overstates its band gap.", "check_against_measurements": "None of these values has been checked against measurements.", "atoms_in_the_cell": {"As": 20, "Sb": 16, "Se": 49, "Te": 13}, "density_g_per_cm3": 4.828, "youngs_modulus_gpa": null, "mean_coordination": 2.388, "mean_bond_length_angstrom": 2.55, "formation_energy_ev_per_atom": -0.058, "static_dielectric_constant": 14.496, "refractive_index": 3.058, "tauc_gap_ev": 1.474, "bulk_modulus_gpa": null, "shear_modulus_gpa": null, "electronic_dielectric_constant": 9.255, "hse06_gap_between_levels_at_gamma_ev": 1.67, "failures": [], "structure_relaxed_by_dft": {"cubic_cell_side_angstrom": 14.56, "positions_angstrom": {"As": [[9.488, 10.334, 3.825], [9.551, 10.641, 12.209], [7.268, 13.507, 0.862], [12.141, 0.785, 7.843], [13.327, 5.636, 12.124], [8.28, 0.086, 9.086], [8.195, 7.242, 13.343], [1.72, 9.461, 3.508], [1.635, 10.11, 0.128], [12.101, 3.746, 4.408], [2.652, 8.752, 12.835], [13.163, 0.672, 4.246], [4.201, 12.745, 14.175], [10.693, 9.854, 8.678], [7.38, 8.435, 6.205], [4.896, 3.388, 2.293], [11.666, 11.13, 6.79], [4.197, 2.387, 5.649], [12.402, 3.644, 0.587], [4.85, 3.691, 13.541]], "Sb": [[1.383, 14.162, 11.842], [10.593, 4.219, 8.111], [8.747, 1.761, 11.106], [13.143, 11.799, 0.094], [9.381, 5.738, 2.951], [12.75, 7.784, 2.048], [1.376, 13.089, 3.845], [5.394, 13.993, 7.224], [6.096, 9.602, 11.326], [3.378, 9.126, 6.058], [12.169, 13.899, 11.446], [0.182, 3.151, 8.864], [2.792, 11.825, 8.632], [6.096, 11.342, 4.322], [1.364, 3.413, 2.992], [10.799, 0.08, 1.684]], "Se": [[11.217, 9.339, 5.206], [8.314, 0.406, 2.413], [10.437, 2.811, 5.919], [14.526, 0.269, 2.295], [2.969, 14.382, 8.005], [11.566, 4.197, 12.937], [13.794, 5.533, 1.168], [1.658, 11.181, 6.392], [2.96, 4.449, 5.981], [5.138, 13.706, 4.622], [3.646, 8.611, 8.597], [5.736, 5.464, 7.594], [13.897, 0.934, 12.639], [10.565, 12.522, 0.191], [3.778, 10.794, 1.043], [12.093, 6.345, 10.243], [4.973, 0.316, 10.872], [3.331, 5.125, 3.077], [7.325, 11.555, 12.501], [8.416, 11.697, 5.508], [9.109, 6.98, 7.107], [0.031, 14.13, 5.813], [14.084, 3.969, 5.676], [13.421, 13.786, 9.167], [5.939, 7.985, 13.378], [10.264, 7.584, 1.353], [10.041, 14.16, 7.55], [2.933, 1.462, 3.828], [5.325, 11.478, 8.029], [8.139, 5.033, 12.166], [5.623, 6.812, 5.642], [10.008, 11.719, 10.069], [9.165, 8.379, 11.384], [1.408, 7.682, 5.131], [7.891, 8.433, 3.837], [11.438, 6.069, 4.543], [7.022, 11.319, 1.883], [13.438, 11.741, 12.01], [7.741, 2.441, 8.824], [3.709, 10.643, 11.779], [11.477, 13.513, 3.926], [11.634, 2.312, 9.633], [5.057, 14.382, 1.208], [0.644, 4.295, 11.16], [1.963, 13.609, 14.319], [10.212, 3.63, 1.612], [6.606, 0.962, 12.447], [1.616, 8.122, 1.52], [2.674, 3.815, 8.321]], "Te": [[13.28, 9.82, 8.329], [0.574, 8.478, 11.288], [7.361, 6.858, 8.959], [6.607, 4.635, 0.754], [2.981, 1.939, 11.351], [6.38, 3.173, 4.392], [1.678, 2.787, 0.236], [2.714, 5.163, 13.901], [12.702, 9.101, 14.076], [14.086, 10.943, 3.428], [2.056, 6.833, 9.641], [13.273, 5.444, 7.832], [5.766, 4.852, 11.358]]}}, "notes_on_the_results": {"why_null": "Values of youngs_modulus_gpa, bulk_modulus_gpa and shear_modulus_gpa that aren't known to be sound are left out."}, "run_times": ["melt and quench on a learned NEP in LAMMPS, and an anneal on PET-MAD-S 1.6, of which only 4 hot melts are used here, 6 runs (98 to 102 atoms): 651 to 2,296 s each on 4 vCPUs (AMD EPYC, Intel Xeon).", "r²SCAN+rVV10 dynamics in the DFT code, for one of a quench's four stages, 16 runs (98 to 102 atoms): 183 to 282 s each on one H100.", "r²SCAN+rVV10 relaxation, 4 runs (98 to 102 atoms): 214 to 283 s each on 8 vCPUs (AMD EPYC, Intel Xeon).", "r²SCAN optical spectrum and HSE06 levels in the DFT code, 4 runs (98 to 102 atoms): 244 to 441 s each on 16 vCPUs (Intel Xeon).", "r²SCAN+rVV10 elastic constants in the DFT code, with the ions' moves proposed by the learned potential PET-MAD-S 1.6, 4 runs (98 to 102 atoms): 253 to 553 s each on 16 vCPUs (AMD EPYC, Intel Xeon).", "r²SCAN response to a field in the DFT code, 4 runs (98 to 102 atoms): 23 to 27 s each on one H100.", "r²SCAN+rVV10 force constants in the DFT code, along moves proposed by the learned potential PET-MAD-S 1.6, 4 runs (98 to 102 atoms): 126 to 389 s each on 16 vCPUs (AMD EPYC, Intel Xeon)."]}